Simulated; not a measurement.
{"formula": "ZnRhF5", "space_group": "C2/c", "property": "point defect", "of": {"defect": "Zn vacancy"}, "method": {"name": "r²SCAN supercell at one k-point, searched from several starting structures in PBEsol, corrected for its size, and set against HSE06's band edges", "program": "VASP 6.6.1, with our DFT code for the band edges and the permittivity, and pydefect 0.10.1 for the correction"}, "notes": ["Charges from +2 to −2 were calculated, in a supercell of 70 atoms whose images lie 9.7 Å apart. There, at one mean-value k-point, away from Γ, VASP relaxed 27 defect structures with PBEsol, and then, with r²SCAN, the best at each charge that the defect held. A relaxation stops, often at its first step in the second functional, once it is predicted to gain under 4 meV more in the first or 8 meV in the second, and that gain is counted. One that runs out of steps may have up to 50 meV left. The size correction (after Kumagai and Oba) uses a static permittivity of 5.1 to 12.5 by axis.", "The remaining notes are on the crystal's structure and ground state.", "In our tests on compounds of Rh, Ir, Pd, Pt or Au with oxygen or a halogen, the gap in r²SCAN was typically 30 to 50% narrower than HSE06's, which may itself be too wide."], "caution": "Some of these results are doubtful; see the notes after them.", "structure": {"cell": {"a": 8.333, "b": 6.293, "c": 7.351, "beta": 114.21}, "sites": [["Zn", "4e", 0, 0.4811, 0.25], ["Rh", "4a", 0, 0, 0], ["F", "4e", 0, 0.1179, 0.25], ["F", "8f", -0.035, 0.3059, 0.5337], ["F", "8f", 0.2482, 0.5662, 0.8546]], "relaxed_in": "r²SCAN", "starting_structure": "a calculated one from the Alexandria database"}, "values": {"host_band_gap_eV": 3.23, "stable_charges": [0, -1, -2], "further_charges_may_be_stable": true, "transition_levels": [{"charges": "0/-1", "above_valence_band_eV": null, "below_conduction_band_eV": null}, {"charges": "-1/-2", "above_valence_band_eV": 1.97, "below_conduction_band_eV": 1.26}], "formation_energy_with_fermi_level_at_valence_band_top_eV": {"0": null, "-1": 1.85, "-2": 3.81}, "formation_energy_with_fermi_level_in_mid_gap_eV": 0.23, "growth_for_these_energies": {"favours_the_defect": "most", "chemical_potentials_from_elements_at_0_K_eV": {"Zn": -5.07}, "in_equilibrium_with": ["the phases into which the crystal would decompose, in its place", "solid RhF₃ from the Materials Project", "solid ZnF₂ from the Materials Project", "solid ZnRhF₆ from the Materials Project"]}, "opposite_growth": {"chemical_potentials_from_elements_at_0_K_eV": {"Zn": -2.94}, "in_equilibrium_with": ["the phases into which the crystal would decompose, in its place", "elemental Rh", "solid RhF₃ from the Materials Project", "solid ZnF₂ from the Materials Project"], "adds_to_formation_energy_eV": 2.13}, "unpaired_electrons": {"0": 2, "-1": 1, "-2": 0}}, "ground_state": {"method": "r²SCAN", "program": "our DFT code", "energy_above_hull_meV_per_atom": 71, "magnetic_order": "none"}, "notes_on_the_results": {"notes": ["Aligned by the mean electrostatic potential, HSE06's valence-band top lies 1.28 eV below r²SCAN's, and its conduction-band bottom 0.65 eV above r²SCAN's, whose gap is 1.29 eV with the supercell's settings. Unless it is said below, a deep level stays put while those edges move, so its depth changes by that edge's shift.", "It isn't clear whether one of its orbitals shifts with a band edge from r²SCAN to HSE06, which leaves its donor level and its acceptor level unsettled.", "At a charge of −2, its 5 nearest F (at first 1.91 to 2.29 Å away) move about 0.05 Å outwards. At a charge of −1, with one unpaired electron and 50% of the atoms' spin on three Rh, its 5 nearest F (at first 1.91 to 2.29 Å away) move about 0.05 Å outwards. At a charge of 0, with two unpaired electrons and 63% of the atoms' spin on six Rh, its 5 nearest F (at first 1.91 to 2.29 Å away) move about 0.05 Å outwards.", "These energies put the crystal 71 meV per atom above its competing phases of other formulas, so it is taken as level with them, which narrows the chemical potentials' range or fixes them.", "At a charge of 0 the defect can capture an electron from the conduction-band bottom, which frees 1.80 eV. Its luminescence isn't settled, since its level (0/−1) turns on whether one of its orbitals moves with a band edge, which is in doubt, so these numbers are only for information. The atoms then move, by 1.1 amu^½ Å in mass-weighted distance, and give 0.35 eV to phonons, so the emission peaks at 1.45 eV. Of that relaxation, 0.31 eV is the correction for the cell's size, mostly for the ions' polarisation beyond it. The motion and its forces are only those within the cell. They relax too little within the cell for the phonons' energy to be told from noise, but by a classical estimate the band is 0.32 eV wide at half its height at 300 K. As it came, that energy is 65 meV, for a Huang–Rhys factor of 5.4, which is only for information. The two states' parabolas cross 1.5 eV up, which is the classical barrier to capture without light. Any error in HSE06's gap passes into these energies.", "At a charge of +2 at least one starting structure didn't settle, or rearranged the whole cell, and is left out. At a charge of 0 or above, the vacancy's holes can bond the anions around it in many ways. So further starting structures brought those anions together, or moved one towards the empty site. The most promising new structures, if any, were also relaxed in r²SCAN, and count where it finds them clearly lower. A still lower one isn't ruled out. This method has missed carriers that trap themselves on low-spin Co in its oxides, so it may miss one on Rh here, and a level near a band edge may in truth be deeper. Not every starting structure settled in the search for a distortion that traps a hole at a charge of −2, so a lower state at a charge of −1 may have been missed.", "These further numbers aren't settled. At a charge of −1 the search for a trapped hole found one that is bound by 2.36 eV, but its level reached the gap's other edge, where this method can't follow it. The distortion that traps the hole costs 0.48 eV, so that its light would peak at 0.40 eV.", "These numbers aren't settled, and are only for information. With the Fermi level at the valence-band top, the formation energy came out at 0.41 eV at a charge of 0. Counted from the valence-band top, the runs put the level (0/−1) at 1.43 eV.", "With the Fermi level at the valence-band top, the formation energy is 4.09 eV at a charge of +2. By these runs that charge is never stable, and in a larger cell the defect may not keep it.", "F₂ is taken as no richer than at 1000 K and 1 bar, and all else is at 0 K. With the Fermi level less than 1.38 eV below the conduction-band bottom its energy is below zero, so it would form until it had pushed the Fermi level back. No growth is in equilibrium with so unstable a crystal. Its own atoms' chemical potentials are on average 0.07 eV higher than those that are used, and one element's may be many times that, which would shift the formation energies, but not the levels.", "The depth of the level (−1/−2) is nearly all the valence-band top's move to HSE06's and the size correction, so it may in truth be shallow. Each charge's spin was chosen at a k-point that splits degenerate levels, and in PBEsol unless another came close there, so a higher one may be the true one. In such a compound of Rh, HSE06's gap may be too wide as well as too narrow, and the levels' depths err with it. The edges' error also passes into the formation energies of charged states, and of those with a shallow or localised carrier.", "The remaining notes are on the crystal's structure and ground state.", "The crystal's relaxation moved far from the starting structure."], "on_the_method": {"known_error": "This sort of defect wasn't checked systematically, but donors' levels deeper than 0.1 eV were 0.4 eV from measured ones on average, and anion vacancies' 0.6 eV; formation energies were 0.5 eV off for Schottky and Frenkel pairs, nearly all in halides, and a like calculation of neutral oxygen vacancies was 0.8 eV off."}}, "run_times": {"this_property": ["Our DFT code, r²SCAN single point (14 atoms, 63 k-points): 5 s on 4 vCPUs (AMD EPYC).", "Our DFT code, HSE06 single point with band energies (14 atoms, 98 k-points, bands at 2 k-points): 72 s on 16 vCPUs (Intel Xeon).", "Our DFT code, r²SCAN single point with band energies (14 atoms, 128 k-points, bands at 4 k-points): 7 s on 4 vCPUs (AMD EPYC).", "Our DFT code, r²SCAN DFPT Γ-point phonons, permittivity and Born charges with their ground state (14 atoms, 147 k-points, further k-points of its own for the field's response): 86 s on 16 vCPUs (Intel Xeon).", "pydefect, finite-size charge corrections, 29 runs: 2 to 4 s each on 4 vCPUs, summing to 76 s.", "Its runs, timed or not, include those on the perfect crystal, and any on an element, but not those behind its hull of competing phases."]}}